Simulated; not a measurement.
{"guest": "H", "face": "Ru(10-15)", "about": "H on the face and between the atoms under it. That bears on whether it gathers at the face of a growing film of Ru, or is buried in it. The face was cut from the crystal with a = 2.71, c = 4.28 Å. It has narrow (0001) terraces, between steps of both close-packed sorts.", "coverage": "10 H atoms in the cell, or 9.9 on each nm². One goes under the face while the others stay on their sites.", "method": "Plane-wave PAW DFT in VASP 6.6.1, with its usual datasets at 450 eV. rev-vdW-DF2 made the structures, from the proposals of the learned potential PET-MAD. RPBE, BEEF-vdW and r²SCAN+rVV10 are single points on those, with all lengths scaled to each one's own lattice. The face is an ideal one, in a small cell with no other defect, and energies are electronic unless they say otherwise. The slab is Ru78, 9.6 Å thick with its lowest 21 atoms held, in a cell of 1.01 nm² by 23.3 Å. Its k-mesh is 2×3 shifted for structures and 3×4 shifted for energies, which are extrapolated from a Gaussian smearing of 0.2 eV, and have a dipole correction. The slab's runs have no spin, and each state was tested for a magnet from one start in rev-vdW-DF2. Against rev-vdW-DF2's, lengths are +0.9% in RPBE, +0.8% in BEEF-vdW, -0.3% in r²SCAN+rVV10. A depth is measured from the surface that a ball of radius 4 Å traces as it rolls over the film's nuclei. An atom is on the face where that is negative, shallow down to 2.15 Å, and deep from there to 4.3 Å.", "search": "PET-MAD relaxed 64 layers on the lone atom's sites, and DFT 3 of them. The layer is the lowest whose atoms all stay apart and on the face. The atom that goes under is PET-MAD's most weakly bound, among those whose removal moves no other by over 0.9 Å, if there are any. PET-MAD relaxed 480 starts of that atom, on the face and under it, and found 110 minima that leave the other atoms on their sites. DFT relaxed the lowest few of each zone, and also started in up to three shallow holes where PET-MAD has no minimum. A zone's state is the lowest that ended there. Any structure in which whole planes of the film had slid was set aside, even if lower, since these values are for the unfaulted film. PET-MAD then tried 96 bands between near minima, and 48 pushes of the atom. A top is the highest saddle that DFT converged on the lowest route that was found between two states, and was followed down on both sides. A route may begin at any site on the face whose depth is less than −0.8 Å, since moves along the face are taken to be easier. A lower state or route may exist, and a hop this near the face needn't have the bulk's barrier.", "known_errors": ["Our check against measurements, mostly quoted ones, had only lone atoms in pure metals, with no halogen and only two on a lattice site. It added the interstitials' zero-point energies. For the deepest H's energy against the enthalpy of solution in the bulk, in 14 cases (H), rev-vdW-DF2 was off by a mean 0.11 eV (24% of their mean size), and by 21% in the changes between them, which met our mark. The first figure is 42% in RPBE, 52% in BEEF-vdW and 23% in r²SCAN+rVV10. For the face's state against the deepest, beside the enthalpy of segregation, in 15 cases (C, S, Si and H), rev-vdW-DF2 was off by a mean 0.29 eV (23% of their mean size), and by 56% in the changes between them, which missed our mark. The first figure is 25% in RPBE, 25% in BEEF-vdW and 30% in r²SCAN+rVV10. Those on a lattice site were off by 0.70 eV (50%) and 0.75 eV (79%), against measurements that we had marked beforehand as weak.", "For the barriers against measured ones, most of which are of diffusion in the bulk and were set beside the inner hop's, in 15 cases (C, H, N and O), rev-vdW-DF2 was off by a mean 0.24 eV (18% of their mean size), and by 34% in the changes between them, which missed our mark. The first figure is 17% in RPBE, 19% in BEEF-vdW and 19% in r²SCAN+rVV10.", "In random samples, the differences between a case's states and tops moved by a mean 0.01 eV (1% of their mean size) and at most 0.10 eV, in 174 cases, with two more k-points each way in rev-vdW-DF2. Lone atoms' formation energies then moved by a mean 0.01 eV (1% of their mean size) and at most 0.14 eV, in 171 cases. The Bader charges' grid wasn't tested.", "Our DFT code, a second code with its own datasets, differed on the energies between states and tops by a mean 0.02 eV (1% of their mean size) and at most 0.14 eV, in 122 cases, and in r²SCAN+rVV10 by a mean 0.02 eV (1% of their mean size) and at most 0.15 eV, in 122 cases. It didn't repeat the formation energies.", "On lattice sites, a larger slab moved those differences in rev-vdW-DF2 by a mean 0.11 eV (13% of their mean size) and at most 0.53 eV, in 18 cases, and the formation energies by a mean 0.09 eV (5% of their mean size) and at most 0.59 eV, in 20 cases.", "Between the atoms, a larger slab moved those differences in rev-vdW-DF2 by a mean 0.08 eV (4% of their mean size) and at most 0.37 eV, in 9 cases, and the formation energies by a mean 0.05 eV (4% of their mean size) and at most 0.20 eV, in 9 cases.", "With three times the starts, on the same potential, 1 of 119 states and 1 of 15 tops were new or over 0.05 eV lower."], "states": {"on the face": {"mean_formation_energy_eV": {"from": "½ H2, in the gas", "rev-vdW-DF2": -0.59, "RPBE": -0.44, "BEEF-vdW": -0.39, "r²SCAN+rVV10": -0.68, "range": "0.29 eV, 55% of their mean size", "signs": "agree"}, "in_rev-vdW-DF2": {"depth_Å": -1.4, "height_over_the_clean_face's_outermost_atoms_Å": 0.43, "nearest_neighbours_Å": {"Ru": [1.87, 1.92, 1.92]}, "nearest_other_guest_Å": 2.77, "bader_charge_e": -0.22, "largest_move_of_a_film_atom_Å": 0.08, "strain_energy_of_the_film_without_its_guests_on_the_structures_mesh_eV": 0.19, "wavenumbers_cm-1": "726 738 1150", "it_and_its_neighbours_Å": "H 0.00 0.00 0.43; Ru -1.79 -0.20 -0.08; Ru 0.17 1.40 -0.87; Ru 0.46 -1.33 -0.87; H -2.48 1.10 0.99; H -5.42 2.14 0.01; H 4.58 3.22 0.90; H 4.88 0.53 0.90; H -4.83 -3.25 0.01; H -5.12 -0.55 0.02; H 5.16 -2.17 0.90; H -2.69 3.80 1.03; H -2.19 -1.60 0.99"}}, "shallow": {"energy_over_that_on_the_face_eV": {"rev-vdW-DF2": 0.81, "RPBE": 0.73, "BEEF-vdW": 0.74, "r²SCAN+rVV10": 0.82, "range": "0.09 eV, 12% of their mean size", "signs": "agree"}, "in_rev-vdW-DF2": {"depth_Å": 1.48, "height_over_the_clean_face's_outermost_atoms_Å": -2.66, "nearest_neighbours_Å": {"Ru": [1.89, 1.9, 1.9, 1.97, 1.99, 1.99]}, "nearest_other_guest_Å": 3.36, "bader_charge_e": -0.16, "largest_move_of_a_film_atom_Å": 0.11, "strain_energy_of_the_film_without_its_guests_on_the_structures_mesh_eV": 0.31, "wavenumbers_cm-1": "786 867 1002", "it_and_its_neighbours_Å": "H 0.00 0.00 -2.66; Ru 1.83 0.20 -2.26; Ru -0.55 1.34 -1.45; Ru -0.25 -1.43 -1.45; Ru -1.89 -0.21 -3.19; Ru 0.19 1.40 -4.06; Ru 0.49 -1.33 -4.06; H 1.75 -2.54 1.06; H -1.32 -1.51 0.04; H -3.89 -0.43 0.90; H -3.61 -3.13 0.91; H -1.61 1.18 0.04; H -1.91 3.88 0.00; H -4.20 2.27 0.91; H 1.46 0.16 1.05; H 1.16 2.85 1.06"}}, "deep": {"energy_over_that_on_the_face_eV": {"rev-vdW-DF2": 0.77, "RPBE": 0.69, "BEEF-vdW": 0.7, "r²SCAN+rVV10": 0.77, "range": "0.08 eV, 11% of their mean size", "signs": "agree"}, "in_rev-vdW-DF2": {"depth_Å": 2.9, "height_over_the_clean_face's_outermost_atoms_Å": -3.57, "nearest_neighbours_Å": {"Ru": [1.92, 1.95, 1.95, 1.95, 1.95, 1.95]}, "nearest_other_guest_Å": 4.88, "bader_charge_e": -0.17, "largest_move_of_a_film_atom_Å": 0.12, "strain_energy_of_the_film_without_its_guests_on_the_structures_mesh_eV": 0.32, "wavenumbers_cm-1": "824 880 953", "it_and_its_neighbours_Å": "H 0.00 0.00 -3.57; Ru -1.85 -0.20 -4.05; Ru 1.87 0.20 -3.08; Ru -0.50 1.33 -2.24; Ru 0.24 1.41 -4.88; Ru -0.20 -1.41 -2.24; Ru 0.54 -1.33 -4.88; H -0.51 -1.42 1.08; H -3.60 -0.39 0.02; H -6.16 0.69 0.91; H -5.86 -2.00 0.91; H -3.89 2.31 0.01; H -3.31 -3.09 0.01; H 6.11 3.39 0.91; H -0.80 1.28 1.08; H -1.14 3.96 1.05"}}}, "barriers": {"rates": "By transition-state theory for one atom, at kT/h over the highest in free energy of the top and the two states, with no tunnelling or count of equivalent paths. Only that atom vibrates, harmonically and as in rev-vdW-DF2, with modes under 50 cm⁻¹ raised to that. At a top it has the two modes across its own motion.", "°C": [200, 300, 400], "from the face to the shallow state": {"route": "PET-MAD's route has 2 saddles, of which DFT tried the highest 1. DFT tried the tops of 3 routes.", "inward": {"barrier_eV": {"rev-vdW-DF2": 1.14, "RPBE": 1.06, "BEEF-vdW": 1.07, "r²SCAN+rVV10": 1.17, "range": "0.11 eV, 10% of their mean size"}, "rev-vdW-DF2_zero_point_change_to_the_top_eV": 0.05, "rev-vdW-DF2_prefactor_at_300_°C_per_s": "8.2e+12", "log10_rate_constant_per_s": {"rev-vdW-DF2": [0.2, 2.4, 4.0], "RPBE": [1.0, 3.1, 4.6], "BEEF-vdW": [0.9, 3.0, 4.5], "r²SCAN+rVV10": [-0.1, 2.2, 3.8], "range": [1.1, 0.9, 0.8]}}, "outward": {"barrier_eV": {"rev-vdW-DF2": 0.33, "RPBE": 0.33, "BEEF-vdW": 0.34, "r²SCAN+rVV10": 0.35, "range": "0.02 eV, 6% of their mean size"}, "rev-vdW-DF2_zero_point_change_to_the_top_eV": 0.05, "rev-vdW-DF2_prefactor_at_300_°C_per_s": "8.6e+12", "log10_rate_constant_per_s": {"rev-vdW-DF2": [8.8, 9.6, 10.1], "RPBE": [8.8, 9.6, 10.1], "BEEF-vdW": [8.8, 9.5, 10.1], "r²SCAN+rVV10": [8.6, 9.4, 9.9], "range": [0.2, 0.2, 0.2]}}, "top_in_rev-vdW-DF2": {"depth_Å": 0.62, "height_over_the_clean_face's_outermost_atoms_Å": -1.77, "nearest_neighbours_Å": {"Ru": [1.68, 1.68, 1.7]}, "nearest_other_guest_Å": 2.89, "bader_charge_e": -0.19, "largest_move_of_a_film_atom_Å": 0.14, "strain_energy_of_the_film_without_its_guests_on_the_structures_mesh_eV": 0.48, "wavenumbers_cm-1": "1668 1809", "it_and_its_neighbours_Å": "H 0.00 0.00 -1.77; Ru -0.88 1.39 -1.42; Ru -0.56 -1.55 -1.42; Ru 1.60 0.17 -2.31; H 1.51 -2.55 1.07; H -1.63 -1.53 0.07; H -4.18 -0.46 0.90; H -3.90 -3.16 0.91; H -1.92 1.14 0.07; H -2.21 3.85 -0.02; H -4.48 2.24 0.91; H 1.20 0.13 1.03; H 0.94 2.81 1.07"}, "minima_on_its_two_sides_in_rev-vdW-DF2": {"outer": {"is": "on the face", "depth_Å": -0.73, "eV_against_the_top_on_the_structures_mesh": -0.85}, "inner": {"is": "shallow", "depth_Å": 1.48, "eV_against_the_top_on_the_structures_mesh": -0.33}}}, "from the shallow state to the deep state": {"route": "PET-MAD's route has 4 saddles, of which DFT tried the highest 4. DFT tried the tops of 2 routes.", "inward": {"barrier_eV": {"rev-vdW-DF2": 0.66, "RPBE": 0.63, "BEEF-vdW": 0.63, "r²SCAN+rVV10": 0.69, "range": "0.06 eV, 9% of their mean size"}, "rev-vdW-DF2_zero_point_change_to_the_top_eV": 0.06, "rev-vdW-DF2_prefactor_at_300_°C_per_s": "8.6e+12", "log10_rate_constant_per_s": {"rev-vdW-DF2": [5.3, 6.6, 7.6], "RPBE": [5.6, 6.9, 7.8], "BEEF-vdW": [5.5, 6.8, 7.8], "r²SCAN+rVV10": [5.0, 6.4, 7.4], "range": [0.6, 0.5, 0.4]}}, "outward": {"barrier_eV": {"rev-vdW-DF2": 0.69, "RPBE": 0.67, "BEEF-vdW": 0.67, "r²SCAN+rVV10": 0.73, "range": "0.06 eV, 9% of their mean size"}, "rev-vdW-DF2_zero_point_change_to_the_top_eV": 0.06, "rev-vdW-DF2_prefactor_at_300_°C_per_s": "8.6e+12", "log10_rate_constant_per_s": {"rev-vdW-DF2": [4.9, 6.3, 7.3], "RPBE": [5.2, 6.5, 7.5], "BEEF-vdW": [5.2, 6.5, 7.5], "r²SCAN+rVV10": [4.5, 6.0, 7.1], "range": [0.7, 0.5, 0.4]}}, "top_in_rev-vdW-DF2": {"depth_Å": 3.58, "height_over_the_clean_face's_outermost_atoms_Å": -4.73, "nearest_neighbours_Å": {"Ru": [1.66, 1.66, 1.69]}, "nearest_other_guest_Å": 5.29, "bader_charge_e": -0.2, "largest_move_of_a_film_atom_Å": 0.14, "strain_energy_of_the_film_without_its_guests_on_the_structures_mesh_eV": 0.58, "wavenumbers_cm-1": "1770 1842", "it_and_its_neighbours_Å": "H 0.00 0.00 -4.73; Ru 0.19 -1.46 -3.95; Ru -0.13 1.46 -3.95; Ru 0.03 0.00 -6.41; H 1.44 -2.56 1.07; H -1.66 -1.54 0.06; H -4.20 -0.46 0.92; H -3.91 -3.15 0.92; H -1.95 1.15 0.06; H -1.33 -4.23 0.03; H -4.49 2.23 0.92; H 1.17 0.13 1.08; H 0.86 2.81 1.08"}, "minima_on_its_two_sides_in_rev-vdW-DF2": {"outer": {"is": "deep", "depth_Å": 3.54, "eV_against_the_top_on_the_structures_mesh": -0.66}, "inner": {"is": "deep", "depth_Å": 3.67, "eV_against_the_top_on_the_structures_mesh": -0.23}}}}, "run_times": ["rev-vdW-DF2 single points on a crystal at several volumes in VASP (2 atoms): 370 s on 16 vCPUs (AMD EPYC).", "RPBE single points on a crystal at several volumes in VASP (2 atoms): 45 s on 16 vCPUs (AMD EPYC).", "BEEF-vdW single points on a crystal at several volumes in VASP (2 atoms): 384 s on 16 vCPUs (AMD EPYC).", "r²SCAN+rVV10 single points on a crystal at several volumes in VASP (2 atoms): 132 s on 16 vCPUs (AMD EPYC).", "a search with the learned potential PET-MAD, 9 runs (78 to 88 atoms): 24 to 5,723 s each on 16 vCPUs (AMD EPYC, Intel Xeon).", "rev-vdW-DF2 relaxation of a slab in VASP, with the learned potential PET-MAD choosing the steps, 29 runs (78 to 88 atoms): 1,774 to 8,503 s each on 16 vCPUs (AMD EPYC, Intel Xeon).", "rev-vdW-DF2 single point on a slab in VASP, with Bader's charges by critic2, 11 runs (78 to 88 atoms): 1,188 to 2,722 s each on 16 vCPUs (AMD EPYC, Intel Xeon).", "RPBE, BEEF-vdW and r²SCAN+rVV10 single points on a slab in VASP, 6 runs (78 to 88 atoms): 4,813 to 9,582 s each on 16 vCPUs (AMD EPYC, Intel Xeon).", "rev-vdW-DF2 test for spin in VASP (78 atoms): 2,540 s on 16 vCPUs (AMD EPYC).", "rev-vdW-DF2 test for spin, force constants of a guest, and single point without it in VASP, 7 runs (88 atoms): 4,723 to 7,804 s each on 16 vCPUs (AMD EPYC, Intel Xeon).", "rev-vdW-DF2 search for a saddle in VASP, with the learned potential PET-MAD choosing the steps, 8 runs (88 atoms): 4,516 to 5,576 s each on 16 vCPUs (AMD EPYC, Intel Xeon).", "rev-vdW-DF2 relaxations from a saddle's two sides in VASP, with the learned potential PET-MAD choosing the steps, 2 runs (88 atoms): 4,866 to 4,900 s each on 16 vCPUs (AMD EPYC, Intel Xeon).", "rev-vdW-DF2 relaxation of a molecule, and its single points in four functionals, in VASP (2 atoms): 132 s on 16 vCPUs (AMD EPYC)."]}